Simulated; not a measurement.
{"formula": "C16H16BrNO", "space_group": "P2_1", "property": "spin–orbit splittings at the band edges", "method": {"name": "r²SCAN with spin–orbit coupling", "program": "dft", "known_error": "In our tests on 11 semiconductors with no atom heavier than tellurium, r²SCAN's split-off energies were typically 5% under the measured ones (in Carrier and Wei, arXiv:cond-mat/0403409), while its gaps are usually too narrow, and its spin splittings have had only one test against measurement (Sakano et al., arXiv:1205.3005)."}, "notes": ["The bands, and so the gap, were made self-consistent with spin–orbit coupling, with no atom moved.", "Coordinates of k are in the reciprocal axes of the conventional cell.", "The remaining notes are on the crystal's structure and ground state.", "In a crystal of molecules, the gap in r²SCAN+rVV10 was typically 35 to 45% narrower than by G₀W₀ in our tests."], "structure": {"cell": {"a": 6.682, "b": 9.632, "c": 10.451, "beta": 93.75}, "sites": [["C", "2a", 0.0222, 0, 0.3292], ["C", "2a", 0.0198, 0.9652, 0.03], ["C", "2a", 0.079, 0.1389, 0.3442], ["C", "2a", 0.1185, 0.9011, 0.409], ["C", "2a", 0.1494, 0.5204, 0.8962], ["C", "2a", 0.1526, 0.4572, 0.7615], ["C", "2a", 0.2262, 0.1774, 0.4377], ["C", "2a", 0.2656, 0.9394, 0.5027], ["C", "2a", 0.3193, 0.0782, 0.5178], ["C", "2a", 0.3209, 0.0456, 0.9233], ["C", "2a", 0.3347, 0.5313, 0.2123], ["C", "2a", 0.349, 0.4973, 0.7036], ["C", "2a", 0.3876, 0.9176, 0.8793], ["C", "2a", 0.398, 0.6592, 0.1686], ["C", "2a", 0.4306, 0.1654, 0.8989], ["C", "2a", 0.4399, 0.4109, 0.1882], ["H", "2a", 0.0061, 0.219, 0.2846], ["H", "2a", 0.0748, 0.793, 0.3994], ["H", "2a", 0.1082, 0.1637, 0.005], ["H", "2a", 0.1454, 0.6334, 0.8915], ["H", "2a", 0.1474, 0.3441, 0.7712], ["H", "2a", 0.2659, 0.2861, 0.4489], ["H", "2a", 0.2892, 0.4919, 0.9501], ["H", "2a", 0.3055, 0.8244, 0.8983], ["H", "2a", 0.3372, 0.8607, 0.5643], ["H", "2a", 0.3131, 0.7524, 0.1857], ["H", "2a", 0.3579, 0.6099, 0.6915], ["H", "2a", 0.3587, 0.4508, 0.6092], ["H", "2a", 0.381, 0.2644, 0.9347], ["H", "2a", 0.3883, 0.3114, 0.2216], ["H", "2a", 0.4331, 0.109, 0.5908], ["H", "2a", 0.4797, 0.4643, 0.7646], ["O", "2a", 0.0369, 0.8399, 0.0085], ["N", "2a", 0.15, 0.063, 0.9922], ["Br", "2a", 0.1029, 0.5217, 0.3077]], "relaxed_in": "r²SCAN+rVV10", "starting_structure": "a measured one from the Crystallography Open Database"}, "values": {"r²SCAN_gap_without_the_coupling_eV": 3.65, "r²SCAN_gap_with_the_coupling_eV": 3.64, "valence_top_at": "zone-boundary point k = (0, 0, 0.5)", "conduction_bottom_at": "Γ", "valence_spin_splitting_meV": 0, "valence_spin_splitting_coefficient_α_eV_Å": "under 0.05", "conduction_spin_splitting_meV": 0, "conduction_spin_splitting_coefficient_α_eV_Å": "under 0.05"}, "ground_state": {"method": "r²SCAN+rVV10", "program": "dft", "energy_above_hull_meV_per_atom": 180, "magnetic_order": "none"}, "notes_on_the_results": {"notes": ["Without the coupling, neither edge is a threefold level that lies clear of the other bands, so no split-off energy is given.", "Spins at the valence edge: the band's two branches lie within 1 meV of each other. Near the zone-boundary point k = (0, 0, 0.5) they have no splitting that is linear in k, or one with a coefficient under 0.05 eV Å. The fit gives about 0.017, which is too small to be resolved here.", "Spins at the conduction edge: the band's two branches lie within 1 meV of each other. Near Γ they have no splitting that is linear in k, or one with a coefficient under 0.05 eV Å."]}, "run_times": {"this_property": ["r²SCAN single point, 2 runs (70 atoms): 8 s (16 k-points) and 25 s (60 k-points) on 16 vCPUs (AMD EPYC).", "r²SCAN single point with band energies, 2 runs (70 atoms, 16 k-points): 28 s (bands at 19 k-points) and 43 s (bands at 47 k-points) on 16 vCPUs (Intel Xeon).", "r²SCAN+SOC single point with band energies (70 atoms, 16 k-points, with a search for the band edges over many further k-points): 1.8 min on 16 vCPUs (AMD EPYC).", "Together these used 57 vCPU-minutes."]}}